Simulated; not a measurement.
{"formula": "SrCuAg", "space_group": "I-4m2", "property": "Bader charges", "method": {"name": "r²SCAN, with Bader's analysis of the density", "program": "our DFT code", "known_error": "In our tests on over 100 crystals, our DFT code's and VASP's mean charges of an element differed by 0.01 e in the median, and by about 0.3 e at most, in perchlorates, where our DFT code's match a calculation with all the electrons."}, "notes": ["A Bader charge is not an oxidation state: in a salt it's usually smaller, and in an alloy it also counts how the atoms share the space.", "Our own script averages the atoms' charges, and gives any maximum of the density on a bond between two like atoms of a non-metal or metalloid to those atoms.", "Electrons between the atoms, as in an electride, count as an atom's unless the density has a maximum there."], "structure": {"cell": {"a": 4.335, "c": 15.768}, "sites": [["Sr", "2a", 0, 0, 0], ["Sr", "2c", 0, 0.5, 0.25], ["Cu", "4e", 0, 0, 0.4246], ["Ag", "4f", 0, 0.5, 0.6627]], "relaxed_in": "r²SCAN", "starting_structure": "a calculated one from the Alexandria database"}, "values": {"mean_charges_e": {"Sr": 1.38, "Cu": -0.57, "Ag": -0.81}, "mean_basin_volumes_Å3": {"Sr": 20.6, "Cu": 23.8, "Ag": 29.7}}, "ground_state": {"method": "r²SCAN", "program": "our DFT code", "energy_above_hull_meV_per_atom": 64, "magnetic_order": "none"}, "run_times": {"this_property": ["Our DFT code, r²SCAN single point with Bader charges (6 atoms, 576 k-points): 32 s on 4 vCPUs (Intel Xeon)."]}}